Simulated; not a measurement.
{"conductor": "RuAl (CsCl type)", "boundary": "Σ9 (111)/(-1-15)[1-10] asymmetric tilt boundary", "disorientation_deg": 38.9, "series": ["The resistance of grain boundaries in RuAl (CsCl type): the misorientation of the (114) twin, on other planes through [1-10]", "The resistance of the Σ9 (111)/(-1-15)[1-10] asymmetric tilt boundary in cubic conductors"], "method": "Landauer transmission at zero bias between two semi-infinite perfect crystals, from plane-wave PAW DFT in our DFT code, in r²SCAN, PBEsol and LAK (the meta-GGA of Lebeda, Aschebrock and Kümmel), all on one structure. The junction's potential comes from a slab of 191 atoms, with about 15 Å or more of each crystal, k-points that span 38 Å or more, a Gaussian smearing of 0.1 eV and no search for lower electronic states. The program then solved that slab again with Fermi–Dirac occupations at 300 K, on k-points that it chose for an error of 1% in the resistance (210 inequivalent ones in r²SCAN, where the table of runs counts the first run's). Each crystal's potential comes from a bulk run of its own. The plane waves fade out smoothly around 450 eV in r²SCAN, 360 eV in PBEsol and 570 eV in LAK. The conductance per area, G, is averaged over the electrons' energies at 300 K, with the atoms at rest, and is summed over 294 inequivalent k-points in r²SCAN, which the program refined. With G₁ and G₂ the perfect crystals' ballistic conductances, the specific resistance is 1/G − (1/G₁ + 1/G₂)/2, a formula that takes the arriving electrons' directions to be randomised. 1 fΩ m² is 10⁻¹⁵ Ω m².", "structure_found_by": "The clean boundary is flat, ordered and at 0 K. 3,328 trials on interatomic potentials, ranked by the learned potential PET-MAD, proposed its forms, at the crystal's own composition. r²SCAN relaxed the best in a periodic bicrystal, whose boundaries are about 13 Å apart, and this is the lowest that ended soundly, or the simplest that ties with it. It was then set between two perfect crystals at r²SCAN's lattice, which were held at the offset of that bicrystal's grains, and r²SCAN relaxed the 26 Å between them again, in a slab with about 7 Å or more of each.", "tests": "On 15 ordered grain boundaries in 11 conductors, 25 Å of each crystal in the slab changed the resistance by at most 0.5%. Relaxing a region about 10 Å thicker around each of those boundaries changed its resistance by at most 2%. As a second code, SIESTA with TBtrans repeated 200 of our smaller ordered boundaries in PBEsol, on the same structures and by the same formula. Of those, 95 had a guest, and 183 were drawn at random. It gave no result on 2 more. Our DFT code's whole resistance differed from SIESTA's by a median 1.3%, and by at most 20%.", "lab_check": "We found no usable measurement of the resistance of a boundary or fault in such a compound. On elemental metals' clean boundaries this method missed its lab check, as in earlier studies, since real polycrystals resisted up to several times as much.", "doubts": ["Some of these results are doubtful; see the notes after them."], "results": {"r²SCAN": {"specific_resistance_fOhm_m2": 1.39, "conductance_per_fOhm_m2": 0.4683, "perfect_crystal's_ballistic_conductance_per_fOhm_m2": {"lower grain": 1.39, "upper grain": 1.3}, "percent_of_channels_reflected": {"lower grain": 66.3, "upper grain": 63.9}, "percent_that_must_reflect_for_want_of_a_channel_at_the_same_wavevector_of_this_cell": {"lower grain": 12.0, "upper grain": 6.0}, "program's_estimate_of_the_k_sum's_error_in_the_conductance_percent": 0.6}, "PBEsol": {"specific_resistance_fOhm_m2": 1.3, "conductance_per_fOhm_m2": 0.489, "perfect_crystal's_ballistic_conductance_per_fOhm_m2": {"lower grain": 1.39, "upper grain": 1.3}, "percent_of_channels_reflected": {"lower grain": 64.7, "upper grain": 62.5}, "percent_that_must_reflect_for_want_of_a_channel_at_the_same_wavevector_of_this_cell": {"lower grain": 12.0, "upper grain": 6.0}, "program's_estimate_of_the_k_sum's_error_in_the_conductance_percent": 0.7}, "LAK": {"specific_resistance_fOhm_m2": 1.51, "conductance_per_fOhm_m2": 0.4437, "perfect_crystal's_ballistic_conductance_per_fOhm_m2": {"lower grain": 1.39, "upper grain": 1.29}, "percent_of_channels_reflected": {"lower grain": 68.0, "upper grain": 65.6}, "percent_that_must_reflect_for_want_of_a_channel_at_the_same_wavevector_of_this_cell": {"lower grain": 12.0, "upper grain": 6.0}, "program's_estimate_of_the_k_sum's_error_in_the_conductance_percent": 0.7}}, "range_across_methods_as_percent_of_their_mean": 14.6, "resistivity_that_one_such_boundary_across_a_line_every_10_nm_would_add_uOhm_cm": {"r²SCAN": 13.9, "PBEsol": 13.0, "LAK": 15.1}, "copper_calculated_likewise": {"boundary": "Σ5 (210)[001] symmetric tilt boundary", "specific_resistance_fOhm_m2": {"r²SCAN": 0.142, "PBEsol": 0.14, "LAK": 0.146}, "this_boundary's_over_that": {"r²SCAN": 9.8, "PBEsol": 9.3, "LAK": 10}}, "the_boundary": {"about": "In r²SCAN, for the clean boundary in the periodic bicrystal. A bond joins unlike atoms within 3.23 Å. An atom is disturbed if its neighbours lie, as a root mean square, over a tenth of the shortest bond from their places in either grain.", "lattice_constants_A": [2.983, 2.983, 2.983], "energy_J_m2": 1.789, "excess_volume_A3_per_A2": 0.25, "repeat's_area_A2": 46.2, "the_boundary's_plane_is": "no mirror or glide plane", "disturbed_atoms_per_nm2": 41.1, "net_bonds_missing_per_nm2": 10.8, "shortest_distances_A": {"bicrystal": {"Al–Al": 2.54, "Al–Ru": 2.29, "Ru–Ru": 2.58}, "bulk": {"Al–Al": 2.98, "Al–Ru": 2.58, "Ru–Ru": 2.98}}}, "its_electrons": {"method": "r²SCAN", "percent_reflected_at_0.15_eV_below_the_Fermi_level_at_it_and_0.15_eV_above": [63, 65, 68]}, "structure": {"repeat_in_the_plane_A": [[4.2186, 0.0, 0.0], [2.1093, 10.9604, 0.0]], "lower_crystal": {"fills_the_heights_below_A": 0.367, "vectors_A": [[-2.1093, 3.6535, 0.0], [-4.2186, 0.0, 0.0], [-2.1093, 1.2178, 1.7223]], "atoms_A": [["Ru", 0.0, 0.0, 4.242], ["Al", 0.0, 0.0, 6.825]]}, "atoms_between_A": [["Ru", 2.109, 8.526, 0.792], ["Ru", 2.109, 1.22, 0.798], ["Ru", 4.219, 4.869, 0.798], ["Al", 4.219, 7.308, 1.653], ["Al", 0.0, 0.003, 1.659], ["Al", 2.109, 3.653, 1.672], ["Ru", 4.219, 9.747, 2.519], ["Ru", 4.219, 2.438, 2.525], ["Ru", 2.109, 6.087, 2.519], ["Al", 2.109, 8.528, 3.368], ["Al", 2.109, 1.225, 3.389], ["Al", 4.219, 4.867, 3.387], ["Ru", 0.0, 0.004, 4.236], ["Ru", 2.109, 3.656, 4.266], ["Ru", 4.219, 7.306, 4.221], ["Al", 4.219, 9.753, 5.1], ["Al", 4.219, 2.435, 5.104], ["Al", 2.109, 6.09, 5.092], ["Ru", 2.109, 1.232, 5.981], ["Ru", 4.219, 4.864, 5.98], ["Ru", 2.109, 8.529, 5.938], ["Al", 4.219, 7.321, 6.766], ["Al", 0.0, 0.002, 6.807], ["Al", 2.109, 3.649, 6.897], ["Ru", 2.109, 6.076, 7.666], ["Ru", 4.219, 9.77, 7.681], ["Ru", 4.219, 2.436, 7.692], ["Al", 2.109, 8.543, 8.505], ["Al", 2.109, 1.247, 8.623], ["Al", 4.219, 4.825, 8.608], ["Ru", 4.219, 7.289, 9.283], ["Ru", 0.0, 0.03, 9.386], ["Ru", 2.109, 3.637, 9.557], ["Al", 2.109, 6.05, 10.203], ["Al", 4.219, 2.426, 10.212], ["Al", 4.219, 9.747, 10.251], ["Ru", 2.109, 8.439, 11.052], ["Ru", 4.219, 4.894, 11.327], ["Ru", 2.109, 1.27, 11.561], ["Al", 4.219, 7.345, 11.692], ["Al", 2.109, 10.718, 11.751], ["Al", 2.109, 4.036, 12.269], ["Al", 4.219, 2.667, 12.84], ["Ru", 2.109, 6.461, 12.883], ["Ru", 4.219, 9.529, 13.029], ["Ru", 4.219, 0.538, 13.903], ["Al", 4.219, 7.162, 14.21], ["Ru", 2.109, 2.455, 14.221], ["Ru", 4.219, 4.689, 14.408], ["Al", 2.109, 9.043, 14.509], ["Al", 2.109, 0.12, 15.195], ["Ru", 2.109, 6.646, 15.448], ["Al", 4.219, 2.302, 15.71], ["Ru", 4.219, 8.718, 16.034], ["Al", 2.109, 4.22, 16.084], ["Ru", 2.109, 10.724, 16.591], ["Al", 4.219, 6.248, 16.839], ["Ru", 2.109, 1.851, 17.12], ["Al", 2.109, 8.308, 17.449], ["Ru", 4.219, 3.864, 17.657], ["Al", 4.219, 10.363, 18.022], ["Ru", 2.109, 5.847, 18.239], ["Al", 4.219, 1.415, 18.552], ["Ru", 4.219, 7.902, 18.856], ["Al", 2.109, 3.444, 19.121], ["Ru", 2.109, 9.938, 19.441], ["Al", 4.219, 5.469, 19.698], ["Ru", 2.109, 1.014, 20.0], ["Al", 2.109, 7.487, 20.274], ["Ru", 4.219, 3.038, 20.549], ["Al", 4.219, 9.527, 20.864], ["Ru", 2.109, 5.066, 21.139], ["Al", 4.219, 0.604, 21.438], ["Ru", 4.219, 7.088, 21.72], ["Al", 2.109, 2.631, 22.001], ["Ru", 2.109, 9.118, 22.297], ["Al", 4.219, 4.652, 22.573], ["Ru", 2.109, 0.188, 22.869], ["Al", 2.109, 6.683, 23.156], ["Ru", 4.219, 2.221, 23.439], ["Al", 4.219, 8.712, 23.733], ["Ru", 2.109, 4.247, 24.01], ["Al", 2.109, 10.742, 24.305], ["Ru", 4.219, 6.274, 24.59], ["Al", 2.109, 1.812, 24.874], ["Ru", 2.109, 8.306, 25.169], ["Al", 4.219, 3.845, 25.45], ["Ru", 4.219, 10.334, 25.75]], "upper_crystal": {"fills_the_heights_above_A": 25.877, "vectors_A": [[-4.2186, 0.0, 0.0], [2.1093, -10.9604, 0.0], [-2.1093, 2.0297, 0.5741]], "atoms_A": [["Ru", 0.0, 7.903, 18.844], ["Al", 0.0, 5.467, 19.705]]}}, "notes_on_the_results": {"doubts": ["In the transmission's longer slab r²SCAN leaves a force of 0.17 eV/Å on a relaxed atom."]}, "run_times": ["r²SCAN relaxation between two leads, in our DFT code (136 atoms): 16 s on one H200.", "r²SCAN transmission in our DFT code (191 atoms): 553 s on one H200.", "PBEsol transmission in our DFT code (191 atoms): 418 s on one H200.", "LAK transmission in our DFT code (191 atoms): 2,074 s on one H200."]}